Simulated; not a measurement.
{"formula": "Sr2Rh3CuGa4", "space_group": "P-4m2", "property": "optical response and colour of a metal", "method": {"name": "r²SCAN", "program": "dft", "known_error": "In our tests on 21 metals, its reflectance near 633 nm missed the measured one by 4 percentage points in the median, but by 19 to 28 in copper, TiN and AuAl₂, and in an earlier test by 38 in VN."}, "notes": ["The spectrum is that of independent particles, without local fields or spin–orbit coupling. The free electrons' damping isn't calculated, but taken as 0.1 eV. The transitions between bands are smeared by 0.1 eV, and their lifetimes, which would smooth peaks and dips, are left out.", "A reflectance is a flat surface's at normal incidence, and the colour is that of its mirror reflection in daylight. They and ε are means over polarisations. The film is free-standing and has that mean ε, and the sunlight is AM1.5G. The sphere is far smaller than the wavelength, and a value for a range is a mean over photon energy. The dip is the lowest clear local minimum from 390 to 750 nm, and its place is only rough.", "The lowest plasmon is taken as the first energy at which ε₁ rises through zero with an ε₂ under 2, or under 5 if that zero is sharp. The strongest peak of energy loss can lie far higher. Over 8 eV ε₁ often grazes zero, so the plasmon can be many eV wide, and another zero could have counted. Its energy hasn't been tested against measurement."], "structure": {"cell": {"a": 4.319, "c": 10.15}, "sites": [["Sr", "2g", 0, 0.5, 0.2462], ["Rh", "1a", 0, 0, 0], ["Rh", "2g", 0, 0.5, 0.6265], ["Cu", "1b", 0.5, 0.5, 0], ["Ga", "1c", 0.5, 0.5, 0.5], ["Ga", "1d", 0, 0, 0.5], ["Ga", "2g", 0, 0.5, 0.8769]], "relaxed_in": "r²SCAN", "starting_structure": "a calculated one from the Alexandria database"}, "values": {"unscreened_plasma_energy_of_free_electrons_eV": 4.35, "least_unscreened_plasma_energy_over_polarisations_eV": 3.18, "polarisation_of_plasmon_and_onset": "across c", "lowest_plasmon_eV": 12.74, "interband_onset_eV": null, "reflectance_percent": {"450 nm": 55, "550 nm": 57, "633 nm": 61, "650 nm": 62}, "permittivity_at_633_nm": {"ε1": -7.8, "ε2": 14}, "dip_in_reflectance": {"wavelength_nm": 500, "reflectance_percent": 53}, "interband_ε2": {"0.5 eV": 82, "0.75 eV": 60, "1 eV": 40, "1.25 eV": 27, "1.5 eV": 20, "2 eV": 13, "3 eV": 8.3, "5 eV": 3.8}, "plasmonic_quality_−ε1/ε2_at_633_nm": 0.57, "colour_CIELAB": {"L*": 80, "a*": 4, "b*": 2, "C*": 4}, "sunlight_absorbed_by_an_opaque_piece_percent": 34, "daylight_through_a_10_nm_film_percent": 33, "width_of_hyperbolic_range_eV": 0.0, "absorption_of_a_small_sphere_in_water_um2_per_um3": {"400 to 700 nm": 23, "700 to 1350 nm": 4.9}, "mean_interband_ε2_from_800_to_2500_nm": 43}, "ground_state": {"method": "r²SCAN", "program": "dft", "energy_above_hull_meV_per_atom": 68, "magnetic_order": "none"}, "notes_on_the_results": {"notes": ["The free electrons' plasma energy is 4.35 eV (4.8 across c and 3.2 along c). The plasmon is given for light polarised across c, where the crystal conducts best. That polarisation's ε₁ first rises through zero at 5.13 eV, but with an ε₂ of 3.3 that is too damped to count as a plasmon. With such a loss a zero counts only if its width is under a fifth of its energy, and this one's width is 2.95 eV. The lowest zero that is sharp, or has little loss, is the plasmon at 12.74 eV.", "For light polarised across c, the ε₂ of the transitions between bands is already over 1 at 0.3 eV, the lowest energy that is looked at, so no onset is given. A clear window, in which it stays under 1 just above the plasmon, is looked for only where the plasmon lies under 5 eV.", "At 633 nm, depending on the polarisation, it reflects 60% across c and 64% along c, a contrast of 3 points by the unrounded values.", "Between 0.5 and 5 eV, a small sphere of it in water absorbs with its most prominent peak at 4.64 eV, where its cross-section for each volume is 90 μm² per μm³ and ε is −1.2 + 3.7i for the polarisation that absorbs most. The sphere's plasmon needs ε₁ near −3.5 and a small ε₂.", "From 5.14 eV to 5.69 eV, ε₁ is negative for one polarisation and positive for another, and that is the widest of several such stretches. But to count as hyperbolic it has to be larger in size than ε₂ in both, and no such range is 0.05 eV wide. Within that stretch it comes nearest at 5.44 eV, where ε is 0.74 + 3.3i across c and −0.57 + 3.5i along c."]}, "run_times": {"this_property": ["r²SCAN single point with independent-particle optics (10 atoms, 294 k-points, 147-point k-mesh for the optics, 157 bands, k·p interpolation between the k-points): 95 s on 4 vCPUs (AMD EPYC)."]}}